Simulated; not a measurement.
{"fragment": "H", "formula": "H", "face": "TiN(100)", "about": "Part of a network of reactions for the thermal atomic layer deposition of TiN on itself. The slab was cut from the crystal at rev-vdW-DF2's lattice (a = 4.230 Å), and is 6.4 Å thick, with its lowest 50% of atoms held and N and Ti outermost. In rev-vdW-DF2 it had the lowest surface energy of 6 endings with the film's own formula, of 6 low-index faces that aren't polar, each in its smallest cell. In rev-vdW-DF2's tests of this slab with Cl, CO and an adatom, a finer k-mesh than the energies' moved an energy of adsorption by up to 0.03 eV (1.4%), a wider cell (where the site was the same) by 0.010 eV (0.5%), and more held layers by 0.12 eV (6.2%), where the percentages are of those energies' mean size. Its low work function can bring the program's warning of density in the vacuum, but 7.5 Å more vacuum moved the energies of NH₃, NH₂ and Br by under 0.001 eV (0.1% of their binding). Vibrations are taken on a rigid slab, so by the reduced mass the stretch of a bond to one of its N, other than H's, can be a quarter or more too low.", "method": "Plane-wave PAW DFT. rev-vdW-DF2 made the structures and vibrations, from starts that learned potentials proposed, and r²SCAN+rVV10, optB88-vdW and RPBE are single points on those structures. optB88-vdW is close kin to rev-vdW-DF2, so their agreement shows little, and RPBE has no dispersion, so it binds large fragments too weakly. A star marks what is adsorbed. Each fragment is alone in its cell on a clean face, where a film that grows is crowded and rough. Energies are electronic, with no zero-point energy unless they say so. The slab is Ti48N48, with its lowest 48 atoms held, in a cell of 1.07 nm² by 22.5 Å, with a dipole correction. Its k-mesh is 2×2 shifted for structures and 3×3 for energies, which are extrapolated from a Gaussian smearing of 0.2 eV. Each energy had a search for lower electronic states. rev-vdW-DF2's also tested for a magnet, and the other methods have spin only where it found one. Free molecules and solids were relaxed in rev-vdW-DF2 too, in cells and meshes of their own, and each method has one cutoff for them and the slab. Atoms count as bonded within 1.22 times the sum of their covalent radii plus 0.1 Å, and hollows of different stacking aren't told apart. Wavenumbers are with the slab held still, so by the reduced mass the stretch of a bond to one of its atoms is too low, by up to about half where that atom is much the lighter.", "search": "The learned potential PET-MAD relaxed 32 starts, which were made by docking it at random sites. Another learned potential relaxed 48 more starts. DFT relaxed 2 of the proposed structures.", "known_errors": ["Against 9 binding energies of H, O and small molecules on Ru, Rh and Ir, derived from measurements, the mean absolute error was 0.33 eV (29% of the mean size) in rev-vdW-DF2, 0.49 (43%) in r²SCAN+rVV10, 0.33 (29%) in optB88-vdW and 0.29 (25%) in RPBE. In rev-vdW-DF2, all of them were too strong. RPBE's error is mostly that of NH₃ and two alkanes, which it binds too weakly or not at all. In rev-vdW-DF2, 7 differences between them of over 0.2 eV (0.61 on average) were 25% off, and 100% had the right sign. So rev-vdW-DF2 missed our pass mark (0.2 eV and 25%, with differences under 50% off and 85% right in sign). Trends between faces are barely tested. No measured case had a halogen, a precursor or a large ligand, or was on Mo or a compound.", "A random 75 early fragments were searched again, about three times as hard and from another seed. In rev-vdW-DF2 that found a state over 0.1 eV lower (3% of a mean formation energy) in 6 of them, by at most 0.8 eV. The larger ones among them had had about 50 to 65 starts on PET-MAD, where later ones have 112."], "formation_energy_eV": {"reaction": "0.5 H2(g) → H*", "rev-vdW-DF2": 0.25, "r²SCAN+rVV10": 0.09, "optB88-vdW": 0.19, "RPBE": 0.31, "range": "0.22 eV, 105% of their mean size (0.16 eV without RPBE)", "signs": "agree"}, "in_rev-vdW-DF2": {"bonded": "H to 1 Ti", "bonds_to_the_slab_Å": {"H1–Ti(s)": [1.77]}, "bader_charge_e": -0.5, "work_function_eV": {"clean": 3.17, "with_it": 3.69}, "d_band_centre_of_the_bonded_atoms_when_clean_eV": 0.79, "largest_move_of_a_slab_atom_Å": 0.21, "wavenumbers_cm-1": "469 471 1466", "poses_and_their_eV_above_it_on_the_structures_mesh": [["H to 1 Ti", 0.0], ["H to 1 N", 0.43]], "structure_Å": "H1 0.00 0.00 1.84; Ti(s) 0.00 0.00 0.06"}, "run_times": ["a search for a fragment's poses with the learned potential PET-MAD (97 atoms): 55 s on 16 vCPUs (AMD EPYC).", "relaxations with a learned potential, and not DFT (97 atoms): 3 s on one shared H100.", "rev-vdW-DF2 relaxation of a slab, 3 runs (96 to 97 atoms): 50 to 78 s each on 16 vCPUs (AMD EPYC, Intel Xeon).", "rev-vdW-DF2 single point on a slab, with a search for lower electronic states, 3 runs (96 to 97 atoms): 50 to 859 s each on 16 vCPUs (AMD EPYC, Intel Xeon).", "r²SCAN+rVV10 single point on a slab, with a search for lower electronic states, 2 runs (96 to 97 atoms): 131 to 517 s each on 16 vCPUs (AMD EPYC, Intel Xeon).", "optB88-vdW single point on a slab, with a search for lower electronic states, 2 runs (96 to 97 atoms): 61 to 105 s each on 16 vCPUs (AMD EPYC, Intel Xeon).", "RPBE single point on a slab, with a search for lower electronic states, 2 runs (96 to 97 atoms): 47 to 92 s each on 16 vCPUs (Intel Xeon).", "rev-vdW-DF2 force constants of an adsorbate by finite differences in the DFT code (97 atoms): 70 s on 16 vCPUs (AMD EPYC)."]}